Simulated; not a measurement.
{"formula": "TmCu3Fe4O12", "space_group": "Im-3", "property": "band gap and magnetic moments under pressure", "method": {"name": "r²SCAN+U (U = 2.5 eV on Fe), from cells of slightly less and more volume with the shape and atoms relaxed, at 0 K", "program": "our DFT code", "known_error": "In our tests of r²SCAN on nine mostly stiff crystals without moments, the gap's dE/d ln V was on average 1.0 eV from the measured one and its dE/dP 7 meV per GPa, though a soft crystal's error per GPa can be many times that, and those tests say nothing of a magnet's slopes; none of those tests used our PAW files with 4f in the core."}, "notes": ["With 4f held in the core, the band edges are those of the other electrons, and the real crystal may have a 4f level between them.", "The remaining notes are on the crystal's structure and ground state.", "The measured crystal that matches it was made under high pressure, and may be only metastable at normal pressure.", "Tm is calculated as trivalent, with its 4f electrons held in the core, so their moment and levels are left out. Its PAW file is pslibrary's, regenerated with an added f projector that was set by agreement with VASP.", "r²SCAN binds monovalent Cu in oxides too weakly against divalent Cu and the metal, by about 0.1 eV for each Cu atom in our test against measurement. So it makes Cu₂O unstable against CuO and Cu, though the real one is stable. Tm's empty 4f level may really lie below the conduction band, and narrow the gap.", "In our tests on oxides, the gap in r²SCAN with a U missed measured ones by 0.5 eV on average, and was about as often too wide as too narrow.", "r²SCAN+U can choose the wrong magnetic order, or give one to a crystal that really has none."], "values": {"gap_slope_with_pressure_meV_per_GPa": -7.9, "gap_slope_with_log_volume_eV": 1.68, "least_direct_gap_slope_with_log_volume_eV": 1.77, "log_moment_slope_with_log_volume": 0.14, "hydrostatic_bulk_modulus_GPa": 213}, "structure": {"cell": {"a": 7.348}, "sites": [["Tm", "2a", 0, 0, 0], ["Cu", "6b", 0, 0.5, 0.5], ["Fe", "8c", 0.25, 0.25, 0.25], ["O", "24g", 0, 0.1641, 0.3071]], "relaxed_in": "r²SCAN+U (U = 2.5 eV on Fe)", "starting_structure": "a measured one from the Crystallography Open Database"}, "ground_state": {"method": "r²SCAN+U", "program": "our DFT code", "energy_above_hull_meV_per_atom": 39, "band_gap_eV": 0.94, "magnetic_order_without_4f_moments": "antiferromagnetic"}, "notes_on_the_results": {"notes": ["With 2% less and more volume (steps of 0.02 in ln V), and the shape and atoms relaxed, in the same magnetic order, the pressure changes by +4.45 and −4.08 GPa, which is a bulk modulus of 213 GPa.", "The r²SCAN+U gap changes by −37 meV when squeezed and by +30 meV when stretched, so dE/d ln V is 1.68 eV and dE/dP is −7.9 meV per GPa.", "The least direct gap changes by −37 meV when squeezed and by +33 meV when stretched, so its dE/d ln V is 1.77 eV and its dE/dP is −8.3 meV per GPa.", "The integral of the spin density's size, which is 0.88 μB per atom, changes by −0.29% when squeezed and by +0.27% when stretched, so d ln m/d ln V is 0.14."]}, "run_times": {"this_property": ["Our DFT code, r²SCAN+U relaxation in a fixed cell, 3 runs (40 atoms, 5×5×5 k-mesh, spin-polarised): from 27 s (1 step) to 38 s (3 steps) on 16 vCPUs (AMD EPYC), summing to 1.7 min.", "Our DFT code, r²SCAN+U single point with band energies, 3 runs (40 atoms, 5×5×5 k-mesh, bands at 20 k-points, spin-polarised): 26 to 41 s each on 16 vCPUs (AMD EPYC), summing to 96 s.", "Together these used 52 vCPU-minutes."]}}